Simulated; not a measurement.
{"formula": "Hf2CoGe2", "space_group": "C2/m", "property": "optical response and colour of a metal", "method": {"name": "r²SCAN", "program": "dft", "known_error": "In our tests on 21 metals, its reflectance near 633 nm missed the measured one by 4 percentage points in the median, but by 19 to 28 in copper, TiN and AuAl₂, and in an earlier test by 38 in VN."}, "notes": ["The spectrum is that of independent particles, without local fields or spin–orbit coupling. The free electrons' damping isn't calculated, but taken as 0.1 eV. The transitions between bands are smeared by 0.1 eV, and their lifetimes, which would smooth peaks and dips, are left out.", "A reflectance is a flat surface's at normal incidence, and the colour is that of its mirror reflection in daylight. They and ε are means over polarisations. The film is free-standing and has that mean ε, and the sunlight is AM1.5G. The sphere is far smaller than the wavelength, and a value for a range is a mean over photon energy.", "The lowest plasmon is taken as the first energy at which ε₁ rises through zero with an ε₂ under 2, or under 5 if that zero is sharp. The strongest peak of energy loss can lie far higher. Over 8 eV ε₁ often grazes zero, so the plasmon can be many eV wide, and another zero could have counted. Its energy hasn't been tested against measurement.", "The remaining notes are on the crystal's structure and ground state.", "r²SCAN puts the magnetic metals Cr, Fe and Co too low in energy beside many of their compounds, so one that has been made can seem unstable, most of all where that element is among its competing phases."], "values": {"unscreened_plasma_energy_of_free_electrons_eV": 3.04, "least_unscreened_plasma_energy_over_polarisations_eV": 2.37, "polarisation_of_plasmon_and_onset": "in the direction in which the crystal conducts best", "lowest_plasmon_eV": 18.86, "interband_onset_eV": null, "reflectance_percent": {"450 nm": 45, "550 nm": 48, "633 nm": 51, "650 nm": 51}, "permittivity_at_633_nm": {"ε1": 4.9, "ε2": 21}, "interband_ε2": {"0.5 eV": 38, "0.75 eV": 38, "1 eV": 33, "1.25 eV": 20, "1.5 eV": 20, "2 eV": 21, "3 eV": 15, "5 eV": 11}, "colour_CIELAB": {"L*": 75, "a*": 2, "b*": 4, "C*": 4}, "sunlight_absorbed_by_an_opaque_piece_percent": 48, "daylight_through_a_10_nm_film_percent": 25, "width_of_hyperbolic_range_eV": 0.0, "absorption_of_a_small_sphere_in_water_um2_per_um3": {"400 to 700 nm": 13, "700 to 1350 nm": 5.3}, "mean_interband_ε2_from_800_to_2500_nm": 29}, "structure": {"cell": {"a": 9.725, "b": 3.907, "c": 9.635, "beta": 117.09}, "sites": [["Hf", "4i", 0.0047, 0, 0.1733], ["Hf", "4i", 0.1866, 0, 0.6125], ["Co", "4i", 0.2832, 0, 0.1652], ["Ge", "4i", 0.3449, 0, 0.9438], ["Ge", "4i", 0.4702, 0, 0.6195]], "relaxed_in": "r²SCAN", "starting_structure": "a calculated one, made by putting other elements into a structure from the Materials Project or the Crystallography Open Database and relaxing it with the learned potential PET-OMat"}, "ground_state": {"method": "r²SCAN", "program": "dft", "energy_above_hull_meV_per_atom": 13, "magnetic_order": "none"}, "notes_on_the_results": {"notes": ["The free electrons' plasma energy is 3.04 eV (3.3 along b, 3.3 at 23° from a and 2.4 at 50° from c). The plasmon is given for light polarised in the direction in which the crystal conducts best. That polarisation's ε₁ first rises through zero at 0.80 eV, but with an ε₂ of 32 that is too damped to count as a plasmon. The lowest zero that is sharp, or has little loss, is the plasmon at 18.86 eV.", "For light polarised in the direction in which the crystal conducts best, the ε₂ of the transitions between bands is already over 1 at 0.3 eV, the lowest energy that is looked at, so no onset is given. A clear window, in which it stays under 1 just above the plasmon, is looked for only where the plasmon lies under 5 eV.", "At 633 nm, depending on the polarisation, the reflectance runs from 49 to 54%, a contrast of 5 points.", "The absorption of a small sphere of it in water has no strong, clear peak between 0.5 and 5 eV, but rises to 39 μm² per μm³ by 5 eV. The sphere's plasmon needs ε₁ near −3.5 and a small ε₂.", "From 5.67 eV to 6.52 eV, ε₁ is negative for one polarisation and positive for another, and that is the widest of several such stretches. But to count as hyperbolic it has to be larger in size than ε₂ in both, and no such range is 0.05 eV wide. Within that stretch it comes nearest at 6.42 eV, where ε is −0.65 + 11i at 31° from c and 0.70 + 12i at 58° from a."]}, "run_times": {"this_property": ["r²SCAN single point with independent-particle optics (10 atoms, 450 k-points, 178 bands, k·p interpolation between the k-points): 78 s on 16 vCPUs (AMD EPYC)."]}}